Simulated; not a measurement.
{"formula": "NiRhCu3", "space_group": "Cc", "property": "magnetic ground state among collinear orders", "method": {"name": "r²SCAN", "program": "dft", "known_error": "On metals of V to Ni other than oxides and halides in our tests, it told rightly whether a magnet has a net moment or is an antiferromagnet in 82 of 96, made strong magnets' net moments 14% too large on average, and gave moments to 13 of 22 that have no magnetic order. Its competing phases and elements may have used any of our builds. Put on one zero, their energies agreed within 0.13 meV per atom in nine of ten, but about one magnetic run in fifty ended in another state."}, "notes": ["The moments are spins alone, and a site's is that within a sphere whose radius is about 0.4 of its atom's shortest bond.", "Moments that are too large can reverse the polarisation's sign, as they do in iron.", "In our tests r²SCAN made most magnetic metals' net moments too large, a few by over half. A weak moment can be several times too large, and even a large one may not be real."], "caution": "Some of these results are doubtful; see the notes after them.", "structure": {"cell": {"a": 11.437, "b": 4.431, "c": 4.865, "beta": 106.63}, "sites": [["Ni", "4a", 0, 0.084, 0], ["Rh", "4a", 0.0971, 0.4073, 0.6992], ["Cu", "4a", 0.2027, 0.0858, 0.396], ["Cu", "4a", 0.304, 0.4169, 0.101], ["Cu", "4a", 0.3964, 0.0872, 0.7954]], "relaxed_in": "r²SCAN", "starting_structure": "a calculated one from the Alexandria database"}, "values": {"magnetic_order": "ferromagnetic", "kind_of_order_is_decided_in_this_method": false, "net_moment_μB_per_formula_unit": 0.76, "magnetisation_T": 0.15, "site_moments_μB": {"Ni": 0.52, "Rh": 0.3}, "spin_polarisation_at_fermi_level_percent": -28, "list_of_orders": [{"order": "parallel spins", "energy_meV_per_magnetic_atom": 0}, {"order": "spins opposed in all of the Ni–Rh pairs at 4.49 Å", "energy_meV_per_magnetic_atom": 1.2}, {"order": "no moments", "energy_meV_per_magnetic_atom": 7.7}]}, "ground_state": {"method": "r²SCAN", "program": "dft", "energy_above_hull_meV_per_atom": 47}, "notes_on_the_results": {"notes": ["By their coarse meshes of k-points, the list's energies can be several meV off.", "The polarisation is averaged over about 0.1 eV, and is negative since it favours the minority spin.", "The magnetic order is undecided, since the lowest states are too close to rank with confidence. One of them has opposed spins and no net moment, and the values are for another. DFT often gives a metal weak moments that the real one lacks, so this one's may not be real.", "This is the lowest state found from 15 collinear starts. The list's distances and energies, per Ni or Rh atom, are from rougher runs with fewer k-points, on the structure relaxed from parallel spins. With the two compared states relaxed and with the full k-points, the best other state lies 1.7 meV per Ni or Rh atom higher."]}}